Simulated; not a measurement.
{"formula": "TaCo3", "space_group": "Pm-3m", "property": "surface energy and work function", "of": {"face": "(1 1 0)", "terminations": ["2 Co, with TaCo at 1.28 Å beneath it as cut", "TaCo, with 2 Co at 1.28 Å beneath it as cut"]}, "method": {"name": "r²SCAN on a slab", "program": "dft", "known_error": "In our r²SCAN tests on four faces of Fe and Ni, work functions were 0.25 to 1.0 eV too low, and Fe's mean surface energy matched measurement; other magnets' are untested."}, "notes": ["The slab was started in the crystal's magnetic order, and no other was tried at the face.", "The surface stress is rough: in our test on one face of a metal, it went from 0.8 to 1.9 N/m with the mesh and the thickness.", "The moments are sizes, for each element's outermost atoms, however deep those lie. Each is within a sphere whose radius is about 0.4 of its atom's shortest bond, so a change in that bond at the face changes the value by that alone.", "The cut breaks 32.4 Co–Co (2.56 Å) and 32.4 Ta–Co (2.56 Å) bonds per nm², for the two new faces together.", "The slab's two sides differ, so its energy and stress are their means, and any pair of numbers is in the order of the terminations.", "The slab is bare and stoichiometric. A learned potential (PET-OMat) chose its cut and starting positions, from which r²SCAN relaxed it, with its middle held. A reconstruction may have been missed, and no other thickness was tried.", "The values leave out spin–orbit coupling.", "The remaining notes are on the crystal's structure and ground state.", "A real form can lie above another if it is made at high pressure or temperature. DFT can also misrank two forms, as r²SCAN puts rutile above anatase, and hcp Co above bcc.", "r²SCAN puts the magnetic metals Cr, Fe and Co too low in energy beside many of their compounds, so one that has been made can seem unstable, most of all where that element is among its competing phases.", "r²SCAN can give a metal moments that are too large, or that the real one lacks, and can choose the wrong order."], "caution": "The crystal's structure or ground state is in some doubt; see the notes after the results.", "values": {"mean_surface_energy_J_per_m2": 2.89, "work_function_eV": [4.73, 3.83], "mean_tensile_surface_stress_averaged_over_directions_N_per_m": 1.3, "outer_atoms_move_out_from_slab_middle_A": [{"Co": -0.11}, {"Ta": -0.17, "Co": -0.1}], "moment_within_spheres_of_topmost_atoms_μB": [{"Co": 1.72}, {"Co": 1.29}], "their_moment_within_spheres_in_the_crystal_μB": [{"Co": 0.84}, {"Co": 0.84}]}, "structure": {"cell": {"a": 3.619}, "sites": [["Ta", "1a", 0, 0, 0], ["Co", "3c", 0, 0.5, 0.5]], "relaxed_in": "r²SCAN", "starting_structure": "a measured one from the Crystallography Open Database", "slab": {"atoms": 16, "thickness_A": 10.2, "surface_cell": {"a": 3.62, "b": 5.12, "gamma": 90.0}}}, "ground_state": {"method": "r²SCAN", "program": "dft", "energy_above_hull_meV_per_atom": 28, "magnetic_order": "ferromagnetic"}, "notes_on_the_results": {"notes": ["Another cut of this face gives 3.0 J/m².", "The remaining notes are on the crystal's structure and ground state.", "Another structure of this formula, a measured one (COD 1538487) in space group R-3m, lies 7 meV per atom below the crystal."]}, "run_times": {"this_property": ["The learned potential PET-OMat, first guess at the structure, which DFT may not use (4 atoms): 10 s on 4 vCPUs (AMD EPYC).", "The learned potential PET-OMat, screening and relaxations of candidate slabs, 3 runs (at most 96 atoms): from 22 s (1 face) to 77 s (8 faces) on 16 vCPUs (AMD EPYC), summing to 2.1 min.", "r²SCAN relaxation in a fixed cell, 4 runs (spin-polarised, cell with vacuum): from 21 s (20 atoms, 64 k-points, 6 steps) to 97 s (32 atoms, 40 k-points, 7 steps) on 16 vCPUs (AMD EPYC), summing to 3.0 min.", "r²SCAN single point, 5 runs (spin-polarised): from 16 s (20 atoms, 121 k-points, cell with vacuum) to 2.0 min (32 atoms, 88 k-points, cell with vacuum) on 16 vCPUs (AMD EPYC), summing to 3.8 min.", "r²SCAN single point, 3 runs (4 atoms, spin-polarised): from 17 s (4,050 k-points) to 48 s (4,290 k-points) on 4 vCPUs (AMD EPYC), summing to 1.8 min.", "Together these used 2.5 vCPU-hours.", "These runs were for 4 cuts of its faces together."]}}